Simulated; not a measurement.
{"material": "amorphous SiO₂/largely crystalline HfO₂ with an oxide layer of 50% Al and 50% Ta", "family": "dipole layers between amorphous silica and largely crystalline hafnia", "design": {"dopant": "Ta", "codopant": "Al", "share": 50}, "added_cations_1e14_per_cm2": {"Al": 3.63, "Ta": 3.63}, "method": "Learned potentials made this structure. NEP89 quenched the two films, and PET-MAD relaxed them, and then, with every mass set to 25 u, melted the middle of the stack at 5000 K, held it at 3200 K for 4.5 ps, cooled it to 1400 K in 9 ps and then to 100 K, and relaxed it. r²SCAN in our DFT code at 500 eV (PAW, Γ point, dipole correction) then relaxed it for up to 12 steps, towards 0.12 eV/Å. Atoms tagged 0 stayed where the potentials put them, and those tagged 2 moved as one body. The undoped stacks' and crystalline oxides' values were calculated beforehand in our DFT code, with the same PAW files. A threshold shift is the vacuum step of a blank, which is the same stack with a layer of HfO₂, less this stack's.", "check_against_measurements": {"summary": "This method missed its check against measured shifts twice. At first, against the stack with no layer, only three of La, Al, Y, Mg and Sc had the right sign, where four were asked. The blank was brought in after that, and Ti, Ta, Sr and three lanthanides were tried, the last with Y standing in for them in the melt. Differences between layers were then 0.32 V off (root mean square), where 0.25 was allowed and predicting no change gives 0.44. Against the blank, ten of the 11 shifts were too negative, and two of the three measured as positive weren't reproduced. The most negative shift was about twice the largest reported for it, and for the four new elements with negative measured shifts, differences were no better than predicting none. So the check supports a large change's direction, and not its size. Most measured doses are unknown, and two values are inferred from abstracts. The other elements, and the gap, thickness and energy, are unchecked.", "properties": {"threshold shift": {"bar": "missed, with differences between layers 0.32 V off, where 0.25 was allowed and predicting no change gives 0.44, and two of three measured positive shifts not reproduced", "least_change_taken_as_resolved": "0.75 V"}}}, "limits": "There is no silicon channel, gate metal or fixed charge, and the layer was put at the interface by hand. The potentials have no explicit long-range electrostatics. PET-MAD's energies favour large dipoles more than r²SCAN's do, so it probably exaggerates differences between layers. The slab's free faces can set its gap. The melt's height is fixed by an assumed volume for each oxide, which the added thickness mostly repeats.", "zero_of_the_shifts": "The blank only adds HfO₂ to HfO₂, which should shift nothing, yet its vacuum step lies 0.26 ± 0.05 V from that of the stack with no layer, for an unknown cause. So the zero of these shifts is unsure by about that much, and those from the blank were mostly more negative than the measured ones.", "cells": 125, "threshold_shift_V": {"mean": 0.101, "standard_error": 0.066}, "added_thickness_angstrom": {"mean": 2.634, "standard_error": 0.023}, "slab_gap_r2SCAN_plus_HSE06_opening_eV": {"mean": 4.883, "standard_error": 0.065}, "energy_per_cation_from_crystalline_oxide_eV": {"mean": 0.337, "standard_error": 0.032}, "single_cells_shifts_V": [1.16, -2.35, 0.16, -0.92, 0.24, 0.22, -0.0, -1.43, 0.67, -0.2, 0.26, -0.66, -0.69, 0.09, 0.36, -0.58, -0.71, 1.17, 0.31, 0.01, -0.4, 0.39, 0.66, 0.68, 0.39, -0.7, -0.38, 0.01, 0.4, -0.08, 1.04, -1.37, 0.76, 0.23, 0.08, -0.06, -0.14, -0.37, -0.06, -0.04, 0.17, 0.78, -0.08, -0.21, 1.0, -0.07, 0.28, 0.36, -1.08, 1.19, -1.14, 0.83, 0.71, 0.02, 0.88, 0.21, -0.16, 0.66, -0.6, -1.22, -0.2, 0.32, 0.0, -0.68, -0.67, 0.75, -0.1, 1.34, 0.07, 1.18, 0.47, -0.59, 2.27, -0.2, 0.27, -0.17, -0.01, -0.32, 0.64, 0.03, -0.9, 1.07, -1.1, -0.64, -0.67, -0.84, 0.16, 0.86, -0.0, 0.9, 0.7, 1.24, -0.57, 0.31, 0.08, 0.12, -1.41, -1.14, -0.65, 0.31, -0.16, 0.32, 0.96, -0.06, 0.15, -0.22, -1.05, 1.16, -0.66, -0.48, 0.22, 0.05, 0.42, 0.39, 1.45, 0.76, -0.09, 0.54, 1.7, 1.06, 0.62, 1.65, 0.08, 0.37, 0.55], "report": "Means over 125 cells, each ± its standard error. Of its oxygens, 34% also bind Si and 51% Hf. Its depths have a standard deviation of 2.1 Å.\nTa: effective coordination number 4.8, with Ta–O bonds of 1.92 Å. Of its oxygens, 26% also bind Si and 56% Hf. Its depths have a standard deviation of 1.6 Å.\nAgainst the stack with no layer, Si–O–Si bridges change by −1.6 ± 0.2 a cell, and oxygens on just one Si by +3.2 ± 0.3. Against the blank, whose HfO₂ itself opens about two bridges, they change by +0.4 ± 0.2 and −0.9 ± 0.4.\nThickness added to the stack with no layer: +2.63 ± 0.02 Å. The melt was held 2.56 Å taller, by an assumed 35.2 Å³ for each added cation with its oxygen, so this thickness mostly repeats an input.\nGap of the whole slab: 4.88 ± 0.07 eV, against 5.09 in the blank. It is r²SCAN's mean of 3.78 eV, plus the 1.10 eV that HSE06 adds in 3 of the cells.\nIn r²SCAN the highest filled state lies 95% on O, with 30% in the two unmelted outer layers. In r²SCAN the lowest empty state lies 41% on Ta, 37% on O, 20% on Hf, with 18% in the two unmelted outer layers. A state's shares are as our DFT code divides it among the atoms, and another division would give other shares.\nEnergy to take in a cation from Al₂O₃ (space group 167, relaxed in r²SCAN in VASP) and Ta₂O₅ (space group 15, relaxed in r²SCAN in VASP): +0.34 ± 0.03 eV. It includes what the fast quench leaves in the glass.\nr²SCAN's root mean square force on the melted atoms was 0.18 eV/Å before it relaxed them. The largest force left in a cell has a median of 0.10 eV/Å, and is at most 2.77.", "run_times": ["melt and quench of 2 cells with the learned potential PET-MAD, 64 runs (168 atoms): 2,241 to 5,120 s each on 4 vCPUs (AMD EPYC, Intel Xeon).", "r²SCAN relaxation in our DFT code, 128 runs (168 atoms): 85 to 1,260 s each on 16 vCPUs (AMD EPYC, Intel Xeon).", "HSE06 single point in our DFT code, 3 runs (168 atoms): 426 to 1,190 s each on 16 vCPUs (AMD EPYC, Intel Xeon)."]}